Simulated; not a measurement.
{"formula": "Sr2Zn4Ga3Si", "space_group": "P-4m2", "property": "orbital make-up of the electronic states", "method": {"name": "r²SCAN, with Löwdin's projections of the states", "program": "our DFT code", "known_error": "In our tests on 61 crystals, our DFT code and VASP agreed within 0.05 eV on a centre and 1 point on a share nine times in ten, but another choice of orbitals often changes a share by 10 to 60% of itself, and typically moves a centre by 0.1 eV, or by 0.3 for an early metal's d and 0.7 for a metal's p."}, "notes": ["Our DFT code projects the states on free atoms' orbitals, made orthogonal by Löwdin's method, and our own script averages over energy, so counts and shares are approximate.", "A shell's centre is the mean energy of the middle 80% of its filled states, over all its element's atoms, and its marks are the means around their 10% and 90% points. Its count includes its share of the bonds, so a formally empty shell has one too.", "In our tests against measurement (in arXiv:1505.05245 and arXiv:2007.11150), r²SCAN put the d states of Zn and Cd 1.6 to 3.2 eV too high.", "Energies are from the Fermi level, and states are counted down to −17 eV. A shell may have gaps between its marks, so its centre is a mean and needn't be a level. Weight in a distant band can pull a mark far out, and the centre too.", "Densities of states are of both spins, and are converged to about 5%, except beside narrow peaks and in dips. Those at the Fermi level are averaged over about 0.1 eV, so beside a steep edge they take in its tail.", "The rest of the states lies in shells that aren't named, such as most elements' outer s, or in no orbital, as between the atoms. Most metals' empty p shells aren't projected on, so their neighbours' counts and shares take in part of that weight.", "The empty d shell of Sr is projected on for the shares, and not for the counts.", "The d shell of Sr is wide enough to take in part of the neighbours' states, so its weight at the Fermi level can be too high."], "values": {"filled_shells": {"Zn 3d": {"electrons_per_atom": 9.9, "centre_eV": -7.47, "lower_mark_eV": -7.9, "upper_mark_eV": -7.1}, "Ga 4s": {"electrons_per_atom": 1.6, "centre_eV": -6.21, "lower_mark_eV": -8.8, "upper_mark_eV": -2.1}, "Ga 4p": {"electrons_per_atom": 3.1, "centre_eV": -2.38, "lower_mark_eV": -6.6, "upper_mark_eV": -0.4}, "Si 3p": {"electrons_per_atom": 3.5, "centre_eV": -2.99, "lower_mark_eV": -7.2, "upper_mark_eV": -0.7}}, "states_at_the_fermi_level_per_eV_per_atom": 0.36, "mean_states_per_eV_per_atom_in_ranges_from_the_fermi_level": {"−1.5 to 0 eV": 0.44, "−0.3 to 0 eV": 0.35, "0 to 0.3 eV": 0.32, "0 to 1.5 eV": 0.24}, "shares_at_the_fermi_level_percent": {"Ga 4p": 43, "Sr 4d": 22, "Si 3p": 14, "Ga 4s": 6, "Zn 3d": 2, "the rest": 14}, "states_at_the_fermi_level_per_eV_per_atom_of_its_element": {"Sr 4d": 0.38, "Zn 3d": 0.016, "Ga 4s": 0.066, "Ga 4p": 0.51, "Si 3p": 0.49}}, "structure": {"cell": {"a": 4.304, "c": 10.733}, "sites": [["Sr", "2g", 0, 0.5, 0.2515], ["Zn", "1a", 0, 0, 0], ["Zn", "1b", 0.5, 0.5, 0], ["Zn", "2g", 0, 0.5, 0.6314], ["Ga", "1c", 0.5, 0.5, 0.5], ["Ga", "2g", 0, 0.5, 0.868], ["Si", "1d", 0, 0, 0.5]], "relaxed_in": "r²SCAN", "starting_structure": "a calculated one from the Alexandria database"}, "ground_state": {"method": "r²SCAN", "program": "our DFT code", "energy_above_hull_meV_per_atom": 54, "magnetic_order": "none"}, "notes_on_the_results": {"notes": ["Within 1.5 eV of the Fermi level the density of states, per eV and atom and averaged over about 0.1 eV, is highest (0.53) at −1.10 eV. Within 1.5 eV of the Fermi level it is lowest (0.14) at +0.95 eV."]}, "run_times": {"this_property": ["Our DFT code, r²SCAN single point with density of states, 2 runs (10 atoms, 256 k-points, 1,350-point k-mesh for the density of states): 28 to 30 s each on 16 vCPUs (AMD EPYC).", "Of these, the runs added for the analysis of the shells (methods run: r²SCAN) used 7.5 vCPU-minutes.", "Of these, the runs added for the analysis of the Fermi level (methods run: r²SCAN) used 8.0 vCPU-minutes.", "A calculation may also rest on runs that weren't added for it."]}}